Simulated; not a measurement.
{"formula": "Mg2SnGeN4", "space_group": "Pmn2_1", "property": "vacancy", "of": {"defect": "N vacancy", "site": ["N", "4b", 0.2337, 0.824, 0.1063], "charge": 0}, "method": {"name": "r²SCAN supercell, relaxed in a fixed cell", "program": "dft", "known_error": "In 25 pure metals the vacancy's energy was 0.3 eV from the measured one on average and up to 1.1 eV off, and five vacancies other than O's in compounds with a gap were 0.2 to 1.1 eV too low; no alloy or metallic compound was checked, and of magnetic compounds only two oxides, whose O vacancies were 0.3 and 0.9 eV too high."}, "notes": ["It is in a supercell of 64 atoms that repeats every 10.3 Å.", "In the compound the chemical potential of N is at most its element's, and wherever it is lower, the vacancy costs less by as much.", "Only the neutral defect was calculated, though in a crystal with a gap a charged one may cost less.", "An element's sites are numbered in the order in which the structure lists them.", "The values leave out spin–orbit coupling.", "The remaining notes are on the crystal's structure and ground state.", "The gap in r²SCAN is typically 20 to 30% too narrow, by our tests."], "structure": {"cell": {"a": 6.532, "b": 5.856, "c": 5.329}, "sites": [["Mg", "4b", 0.249, 0.1658, 0], ["Sn", "2a", 0, 0.3462, 0.4962], ["Ge", "2a", 0, 0.6665, 0.9935], ["N", "2a", 0, 0.364, 0.1066], ["N", "2a", 0, 0.6693, 0.6445], ["N", "4b", 0.2337, 0.824, 0.1063]], "relaxed_in": "r²SCAN", "starting_structure": "a calculated one from the Alexandria database"}, "values": {"formation_energy_with_its_atom_put_in_its_element_eV": 2.63, "the_same_with_no_atom_moved_eV": 2.86, "element_as": "N₂ molecules", "change_of_net_moment_muB": 1.0}, "ground_state": {"method": "r²SCAN", "program": "dft", "energy_above_hull_meV_per_atom": 19, "magnetic_order": "none"}, "notes_on_the_results": {"notes": ["Of the sites that DFT relaxed, the cheapest is N3.", "Relaxing moves the nearest atoms: 1 Ge by under 0.01 Å; 2 Mg by 0.08 Å outwards on average; 1 Sn by 0.14 Å inwards.", "The crystal's gap in r²SCAN is 1.95 eV, and the vacancy leaves 1.0 electrons in it, about 1.6 eV above the valence band. Further filled levels lie up to about 0.1 eV above the valence band. In so small a cell, the vacancy's energy can lie 0.5 eV from a lone one's.", "A learned potential (PET-OMat) gave DFT its first guesses, and found no other low minimum by pushing the atoms around this vacancy. Also relaxed: N2, 0.02 eV higher (its largest move is Sn's 0.17 Å and its highest filled level lies about 2.2 eV above the valence band); N1, 0.13 eV higher (its largest move is Sn's 0.18 Å and its highest filled level lies about 1.7 eV above the valence band)."]}, "run_times": {"this_property": ["The learned potential PET-OMat, relaxations of a supercell with a vacancy (63 atoms, 3 defect positions): 32 s on 16 vCPUs (Intel Xeon).", "r²SCAN relaxation in a fixed cell, 3 runs (63 atoms, 2×2×2 k-mesh): from 35 s (5 steps) to 2.7 min (spin-polarised, 5 steps) on 4 vCPUs, summing to 4.0 min.", "r²SCAN relaxation in a fixed cell, 2 runs (63 atoms, 2×2×2 k-mesh): 4 s (5 steps) and 4 s (spin-polarised, 6 steps) on one H100 GPU.", "r²SCAN relaxation in a fixed cell, 2 runs (2×2×2 k-mesh, 5 steps): 24 s (64 atoms) and 44 s (63 atoms, spin-polarised) on 16 vCPUs (AMD EPYC).", "r²SCAN single point, 10 runs: from 6 s (16 atoms, 32 k-points) to 76 s (63 atoms, 3×3×3 k-mesh) on 4 vCPUs, summing to 7.3 min.", "r²SCAN single point, 3 runs (63 atoms, spin-polarised): from 13 s (2×2×2 k-mesh) to 59 s (3×3×3 k-mesh) on 16 vCPUs, summing to 99 s.", "r²SCAN single point (63 atoms, 3×3×3 k-mesh, spin-polarised): 5 s on one H100 GPU.", "Together these used 98 vCPU-minutes and 13 s of an H100.", "Its runs, timed or not, include those on the perfect crystal, but not any shared ones behind its element's energy."]}}